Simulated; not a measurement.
{"formula": "SnS", "space_group": "Pnma", "property": "the elastic constants, and the bulk, shear and Young's moduli, in a hybrid", "method": {"name": "small strains in a hybrid, starting from the crystal as relaxed in r²SCAN0", "program": "dft", "run_in": "r²SCAN0", "as_run": ["The DFT code strained the relaxed crystal in r²SCAN0. Its stresses are corrected for a coarse k-mesh by runs of r²SCAN."], "by_quantity": ["bulk modulus: r²SCAN0, Hill's mean"], "in_general": "The crystal is strained slightly along each independent direction, in the hybrid that relaxed it and its own magnetic order. Each cell's atoms are relaxed on a coarse k-mesh, and r²SCAN's change of stress on a fine one corrects for that, except in a magnetic or correlated insulator, or where a strain nearly closes r²SCAN's gap. The moduli are Hill's means at 0 K. The DFT code relaxes the crystal and each strained cell's atoms, and gives the stresses. Our own scripts combine them and fit the constants."}, "notes": ["The DFT code strained the relaxed crystal in r²SCAN0. Its stresses are corrected for a coarse k-mesh by runs of r²SCAN."], "values": {"bulk_modulus_in_GPa": 25, "shear_modulus_in_GPa": 19, "Young's_modulus_in_GPa": 44}, "structure": {"cell": {"a": 11.413, "b": 3.931, "c": 4.56}, "sites": [["Sn", "4c", 0.1231, 0.25, 0.1358], ["S", "4c", 0.3462, 0.25, 0.0086]], "relaxed_in": "r²SCAN0", "starting_structure": "a measured one from the Crystallography Open Database"}, "notes_on_the_results": {"notes": ["Elastic constants in GPa (atoms relaxed under strains of about 1%, x along a and y in the plane of a and b): C₁₁ = 32.9, C₁₂ = 11.2, C₁₃ = 10.3, C₂₂ = 78.6, C₂₃ = 32.1, C₃₃ = 32.0, C₄₄ = 33.1, C₅₅ = 19.7, C₆₆ = 23.5.", "A polycrystal, by Hill's mean: bulk modulus 24.6 GPa, shear modulus 18.6 GPa, Young's modulus 44.5 GPa, Poisson's ratio 0.20.", "Held at the hybrid's lattice and not its own, and with its atoms relaxed, r²SCAN gives a bulk modulus of 24.4 GPa and a shear modulus of 17.6 GPa."]}, "run_times": {"this_calculation": ["r²SCAN relaxation in a fixed cell for the elastic constants (8 atoms, 100 k-points, 7 steps): 56 s on 4 vCPUs (Intel Xeon).", "r²SCAN relaxation in a fixed cell for the elastic constants, 6 runs (8 atoms, 100 k-points): from 10 s (5 steps) to 33 s (6 steps) on 16 vCPUs, summing to 1.9 min.", "r²SCAN0 relaxation in a fixed cell for the elastic constants, 6 runs (8 atoms, 24 k-points): from 55 s (2 steps) to 2.4 min (3 steps) on 16 vCPUs, summing to 11 min.", "r²SCAN single point for the elastic constants, 12 runs (8 atoms): from 4 s (24 k-points) to 10 s (100 k-points) on 4 vCPUs (Intel Xeon), summing to 84 s.", "Together these used 3.6 vCPU-hours."]}}